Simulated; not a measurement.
{"material": "amorphous SiO₂/largely crystalline HfO₂ with an oxide layer of 75% B and 25% Li", "family": "dipole layers between amorphous silica and largely crystalline hafnia", "design": {"dopant": "Li", "codopant": "B", "share": 75}, "added_cations_1e14_per_cm2": {"B": 5.44, "Li": 1.81}, "method": "Learned potentials made this structure. NEP89 quenched the two films, and PET-MAD relaxed them, and then, with every mass set to 25 u, melted the middle of the stack at 5000 K, held it at 3200 K for 4.5 ps, cooled it to 1400 K in 9 ps and then to 100 K, and relaxed it. r²SCAN at 500 eV (PAW, Γ point, dipole correction) then relaxed it for up to 12 steps, towards 0.12 eV/Å. Atoms tagged 0 stayed where the potentials put them, and those tagged 2 moved as one body. The undoped stacks' and crystalline oxides' values were calculated beforehand in the DFT code, with the same PAW files. A threshold shift is the vacuum step of a blank, which is the same stack with a layer of HfO₂, less this stack's.", "check_against_measurements": "This method missed its check: for six elements, differences between mean shifts were 0.32 V off, where 0.25 was allowed and predicting no change gives 0.44. That supports a large change's direction, and not its size. The other quantities are unchecked. No measured shift was compared for B. No measured shift was compared for Li.", "limits": "There is no silicon channel, gate metal or fixed charge, and the layer was put at the interface by hand. The potentials have no explicit long-range electrostatics. PET-MAD's energies favour large dipoles more than r²SCAN's do, so it probably exaggerates differences between layers. The slab's free faces can set its gap. The melt's height is fixed by an assumed volume for each oxide, which the added thickness mostly repeats.", "note": "This is one small glass. Its step scatters from glass to glass by 0.6 to 1.2 V, depending on the layer, so only the mean of many is a prediction. A state's shares are as the DFT code divides it among the atoms, and another division would give other shares.", "zero_of_the_shifts": "The blank only adds HfO₂ to HfO₂, which should shift nothing, yet its vacuum step lies 0.26 ± 0.05 V from that of the stack with no layer, for an unknown cause. So the zero of these shifts is unsure by about that much, and those from the blank were mostly more negative than the measured ones.", "threshold_shift_of_all_cells_V": {"mean": -0.619, "standard_error": 0.096, "cells": 128, "mean_from_the_stack_with_no_layer": -0.355}, "r2SCAN": {"vacuum_step_hafnia_less_silica_eV": -0.999, "slab_gap_eV": 3.873, "highest_filled_state_shares": {"Si": 0.05, "O": 0.93, "Hf": 0.0, "B": 0.0, "Li": 0.02}, "lowest_empty_state_shares": {"Si": 0.0, "O": 0.41, "Hf": 0.59, "B": 0.0, "Li": 0.0}, "threshold_shift_V": 0.037, "largest_force_left_eV_per_angstrom": 0.347, "dopants": {"B": {"effective_coordination_number": 2.97, "oxygen_bond_angstrom": 1.372, "share_of_its_oxygens_on_Si": 0.13, "share_of_its_oxygens_on_Hf": 0.73}, "Li": {"effective_coordination_number": 1.84, "oxygen_bond_angstrom": 1.895, "share_of_its_oxygens_on_Si": 0.75, "share_of_its_oxygens_on_Hf": 0.25}}, "Si_O_Si_bridges": 45, "oxygens_on_one_Si": 6, "O_O_bonds": 0}, "structure_from_the_learned_potentials": {"cell_angstrom": [10.5, 10.5, 28.0], "elements": "Si O Si O O Si Si O Si O O O O Si O Si O O O O Si O Si O O Si Si Si O O O O Si O O Si O O O Si O O O Si O Si O O O O O O O Si Si O O O O O O O Si Si Si O Si O O Si O O Hf Hf Hf Hf Hf O O O Hf Hf O Hf Hf O O O O O O Hf O O O O O O Hf Hf O Hf O O O O O O Hf O O O Hf O Hf O Hf Hf O O O O O Hf O Hf O O O O O Hf Hf O Hf Hf O O O O O O O O B O Li O O B B O B O O O O B Li O O B", "tags": "111100101001000000000101111000010101001010100010101100110001111111110011222122222111221121121212111112121112121222121121221212121221122121112122111111111111111111", "positions_angstrom": [[7.401, 4.864, 8.851], [4.811, 2.28, 11.429], [1.114, 0.615, 12.277], [0.975, 9.538, 11.915], [0.617, 8.298, 5.516], [5.634, 7.336, 8.196], [5.182, 3.863, 11.05], [6.863, 6.361, 8.646], [10.226, 8.709, 11.185], [8.092, 10.269, 7.592], [0.619, 5.64, 5.651], [5.116, 8.043, 9.553], [3.835, 1.949, 5.025], [0.667, 4.243, 6.481], [4.625, 6.351, 7.37], [8.202, 0.136, 5.997], [4.425, 3.103, 7.267], [7.179, 9.641, 5.186], [0.771, 4.534, 8.08], [8.822, 2.155, 8.226], [4.677, 1.736, 8.105], [6.321, 4.068, 9.843], [8.435, 2.931, 6.859], [2.724, 9.001, 8.936], [5.923, 4.37, 12.39], [2.618, 5.802, 11.091], [3.722, 1.197, 10.829], [1.352, 7.004, 6.112], [7.817, 1.752, 5.874], [5.42, 7.312, 5.024], [9.778, 3.491, 6.159], [0.334, 8.202, 9.771], [3.579, 0.453, 5.668], [8.206, 3.01, 12.077], [2.006, 3.444, 6.049], [3.737, 8.649, 10.134], [9.753, 10.49, 5.517], [1.272, 7.04, 7.745], [3.043, 7.384, 10.924], [5.799, 8.831, 5.59], [4.136, 10.071, 10.912], [2.869, 7.014, 5.563], [2.209, 1.32, 11.315], [7.788, 0.97, 8.64], [6.238, 1.427, 8.429], [0.658, 9.84, 6.013], [8.968, 5.049, 9.345], [2.009, 0.063, 5.459], [1.195, 5.332, 10.419], [0.725, 9.852, 7.622], [8.105, 1.163, 10.267], [8.843, 9.353, 10.976], [3.978, 0.544, 7.246], [3.627, 3.347, 5.871], [8.731, 6.98, 12.967], [10.144, 1.274, 12.045], [5.976, 8.555, 7.183], [4.214, 4.76, 5.272], [7.401, 4.099, 7.382], [9.203, 6.649, 14.46], [10.092, 7.442, 12.218], [3.69, 1.776, 9.341], [7.493, 4.293, 12.778], [0.032, 4.532, 9.538], [9.185, 2.161, 11.1], [3.858, 4.79, 10.729], [1.232, 8.531, 8.51], [8.24, 5.617, 12.223], [4.566, 9.791, 5.107], [4.319, 6.324, 5.767], [1.637, 0.858, 13.761], [10.244, 3.107, 10.292], [6.847, 4.362, 21.444], [9.435, 2.608, 22.543], [4.184, 9.611, 22.535], [1.541, 2.604, 14.722], [9.437, 9.608, 22.54], [8.288, 0.862, 22.968], [5.438, 6.109, 20.96], [2.717, 6.11, 21.155], [1.601, 4.362, 21.447], [4.372, 6.065, 18.967], [1.101, 1.523, 18.944], [9.755, 2.366, 19.116], [9.434, 6.107, 22.542], [5.478, 4.364, 22.919], [9.267, 7.294, 18.731], [1.499, 4.307, 19.341], [0.228, 7.863, 22.909], [1.146, 7.995, 19.286], [4.927, 9.227, 16.691], [1.601, 7.862, 21.439], [3.283, 7.502, 15.125], [8.287, 4.362, 22.971], [2.404, 2.936, 16.411], [0.228, 4.357, 22.917], [4.102, 4.068, 18.914], [2.712, 6.385, 17.866], [3.115, 8.246, 17.037], [6.225, 4.709, 15.971], [4.011, 1.428, 18.535], [6.85, 7.856, 21.44], [10.239, 9.564, 17.168], [2.714, 2.613, 21.159], [6.504, 0.828, 19.336], [2.337, 5.844, 12.712], [8.035, 5.336, 16.704], [0.19, 2.604, 20.961], [2.57, 2.765, 18.341], [7.968, 6.107, 21.149], [6.779, 7.812, 19.368], [5.435, 2.619, 20.959], [6.851, 0.861, 21.441], [2.714, 9.612, 21.147], [9.891, 9.185, 19.026], [5.477, 0.863, 22.908], [5.62, 2.575, 18.764], [5.771, 9.46, 18.761], [8.288, 7.854, 22.968], [0.279, 5.694, 16.785], [7.963, 2.613, 21.154], [3.038, 7.865, 22.966], [9.149, 0.562, 19.388], [4.185, 2.613, 22.545], [5.781, 6.008, 17.593], [1.598, 0.861, 21.441], [9.148, 2.311, 17.204], [3.037, 0.86, 22.966], [6.759, 4.295, 19.396], [0.186, 9.612, 20.955], [5.478, 7.862, 22.912], [7.806, 5.892, 18.632], [9.628, 5.008, 15.421], [3.037, 4.364, 22.976], [4.186, 6.112, 22.545], [0.554, 6.019, 18.693], [5.437, 9.607, 20.952], [7.13, 9.536, 17.233], [5.338, 7.433, 13.866], [9.378, 4.609, 19.003], [0.193, 6.106, 20.962], [4.134, 8.204, 18.849], [0.228, 0.856, 22.915], [7.96, 9.608, 21.158], [4.404, 6.814, 14.706], [2.673, 3.542, 13.315], [7.39, 10.054, 11.472], [5.919, 3.044, 16.845], [0.905, 4.686, 14.238], [9.888, 1.997, 16.161], [0.727, 10.293, 16.632], [7.472, 8.043, 13.03], [6.258, 9.299, 16.241], [6.647, 9.134, 14.934], [7.582, 4.285, 14.4], [0.4, 1.031, 16.063], [4.661, 5.54, 15.07], [6.463, 8.187, 13.97], [1.914, 7.565, 13.578], [9.995, 2.874, 15.099], [1.994, 9.811, 16.604], [1.995, 4.7, 13.415]]}, "structure_after_r2SCAN": {"cell_angstrom": [10.5, 10.5, 28.0], "elements": "Si O Si O O Si Si O Si O O O O Si O Si O O O O Si O Si O O Si Si Si O O O O Si O O Si O O O Si O O O Si O Si O O O O O O O Si Si O O O O O O O Si Si Si O Si O O Si O O Hf Hf Hf Hf Hf O O O Hf Hf O Hf Hf O O O O O O Hf O O O O O O Hf Hf O Hf O O O O O O Hf O O O Hf O Hf O Hf Hf O O O O O Hf O Hf O O O O O Hf Hf O Hf Hf O O O O O O O O B O Li O O B B O B O O O O B Li O O B", "tags": "111100101001000000000101111000010101001010100010101100110001111111110011222122222111221121121212111112121112121222121121221212121221122121112122111111111111111111", "positions_angstrom": [[7.416, 4.863, 8.858], [4.936, 2.175, 11.422], [1.166, 0.49, 12.29], [0.984, 9.46, 11.806], [0.617, 8.298, 5.516], [5.634, 7.336, 8.196], [5.279, 3.783, 11.109], [6.863, 6.361, 8.646], [10.166, 8.604, 11.27], [8.092, 10.269, 7.592], [0.619, 5.64, 5.651], [5.031, 7.982, 9.537], [3.835, 1.949, 5.025], [0.667, 4.243, 6.481], [4.625, 6.351, 7.37], [8.202, 0.136, 5.997], [4.425, 3.103, 7.267], [7.179, 9.641, 5.186], [0.771, 4.534, 8.08], [8.822, 2.155, 8.226], [4.677, 1.736, 8.105], [6.372, 4.047, 9.868], [8.435, 2.931, 6.859], [2.588, 8.928, 9.122], [6.062, 4.268, 12.44], [2.641, 5.65, 11.202], [3.79, 1.117, 10.856], [1.352, 7.004, 6.112], [7.817, 1.752, 5.874], [5.42, 7.312, 5.024], [9.778, 3.491, 6.159], [0.094, 8.205, 9.733], [3.579, 0.453, 5.668], [8.183, 2.736, 12.127], [2.006, 3.444, 6.049], [3.682, 8.539, 10.234], [9.753, 10.49, 5.517], [1.272, 7.04, 7.745], [3.071, 7.234, 11.051], [5.799, 8.831, 5.59], [4.155, 9.981, 10.941], [2.869, 7.014, 5.563], [2.308, 1.262, 11.426], [7.788, 0.97, 8.64], [6.238, 1.427, 8.429], [0.658, 9.84, 6.013], [8.985, 5.043, 9.346], [2.009, 0.063, 5.459], [1.238, 5.25, 10.438], [0.725, 9.852, 7.622], [8.194, 1.034, 10.237], [8.753, 9.228, 11.351], [3.978, 0.544, 7.246], [3.627, 3.347, 5.871], [8.975, 6.652, 13.136], [10.238, 1.211, 12.021], [5.976, 8.555, 7.183], [4.214, 4.76, 5.272], [7.401, 4.099, 7.382], [9.616, 6.304, 14.577], [10.183, 7.285, 12.263], [3.715, 1.722, 9.37], [7.603, 4.045, 12.898], [0.045, 4.504, 9.551], [9.242, 2.061, 11.103], [3.911, 4.662, 10.846], [1.131, 8.507, 8.556], [8.557, 5.253, 12.403], [4.566, 9.791, 5.107], [4.319, 6.324, 5.767], [1.591, 0.634, 13.818], [10.225, 3.077, 10.296], [6.767, 3.774, 21.768], [9.354, 2.021, 22.866], [4.104, 9.024, 22.859], [1.674, 2.268, 14.954], [9.356, 9.021, 22.864], [8.207, 0.275, 23.292], [5.358, 5.522, 21.283], [2.636, 5.523, 21.478], [1.52, 3.774, 21.77], [4.45, 5.553, 19.255], [1.082, 1.032, 19.179], [9.737, 1.789, 19.391], [9.353, 5.52, 22.865], [5.398, 3.777, 23.242], [9.212, 6.734, 19.028], [1.46, 3.782, 19.652], [0.147, 7.276, 23.232], [1.075, 7.417, 19.614], [5.163, 8.539, 16.996], [1.52, 7.274, 21.762], [3.302, 6.97, 15.344], [8.206, 3.774, 23.294], [2.483, 2.536, 16.681], [0.147, 3.77, 23.24], [4.096, 3.568, 19.233], [2.787, 5.87, 18.121], [3.216, 7.691, 17.273], [6.305, 4.211, 16.192], [3.972, 0.951, 18.771], [6.769, 7.269, 21.764], [10.338, 9.163, 17.52], [2.633, 2.026, 21.482], [6.431, 0.279, 19.639], [2.309, 5.494, 12.812], [8.099, 4.851, 16.899], [0.109, 2.016, 21.284], [2.558, 2.297, 18.615], [7.888, 5.52, 21.472], [6.627, 7.123, 19.702], [5.354, 2.032, 21.283], [6.77, 0.274, 21.764], [2.633, 9.025, 21.471], [9.829, 8.647, 19.3], [5.396, 0.276, 23.231], [5.591, 2.054, 19.035], [5.778, 8.884, 19.114], [8.207, 7.267, 23.292], [0.31, 5.247, 17.048], [7.883, 2.026, 21.477], [2.957, 7.278, 23.289], [9.116, 0.01, 19.753], [4.104, 2.026, 22.868], [5.817, 5.424, 17.828], [1.518, 0.274, 21.764], [9.221, 1.62, 17.46], [2.957, 0.272, 23.29], [6.727, 3.748, 19.708], [0.106, 9.025, 21.278], [5.398, 7.274, 23.235], [7.799, 5.305, 18.885], [9.719, 4.63, 15.62], [2.956, 3.777, 23.299], [4.105, 5.524, 22.868], [0.525, 5.482, 18.998], [5.356, 9.02, 21.276], [7.323, 8.822, 17.767], [5.334, 7.272, 14.107], [9.363, 4.041, 19.225], [0.113, 5.519, 21.285], [4.101, 7.713, 19.126], [0.147, 0.269, 23.238], [7.88, 9.021, 21.482], [4.51, 6.462, 14.885], [2.904, 3.254, 13.622], [7.396, 10.241, 11.487], [5.962, 2.564, 17.122], [0.986, 4.255, 14.38], [10.046, 1.496, 16.442], [0.84, 9.816, 16.904], [7.579, 7.476, 13.323], [6.546, 8.492, 16.709], [7.09, 8.126, 15.511], [7.671, 3.95, 14.524], [0.574, 0.55, 16.277], [4.918, 5.209, 15.196], [6.65, 7.613, 14.318], [1.684, 6.884, 14.1], [10.152, 2.5, 15.484], [2.072, 9.24, 16.833], [2.106, 4.331, 13.566]]}, "run_times": ["melt and quench of 2 cells with the learned potential PET-MAD, 64 runs (162 atoms): 2,270 to 5,914 s each on 4 vCPUs (AMD EPYC, Intel Xeon).", "r²SCAN relaxation, 128 runs (162 atoms): 100 to 643 s each on 16 vCPUs (AMD EPYC, Intel Xeon).", "HSE06 single point, 4 runs (162 atoms): 391 to 588 s each on 16 vCPUs (AMD EPYC)."]}